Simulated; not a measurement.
{"formula": "CoInCr4Se8", "space_group": "F-43m", "property": "band gap", "method": {"name": "HSE06, without phonons or spin–orbit coupling", "program": "dft", "known_error": "In our tests HSE06 left no gap in two magnets that are measured to have one of about 1 eV or more."}, "notes": ["The calculation keeps the crystal's symmetry, so it could miss a gap that needs orbitals or charges to order, or atoms to pair.", "The remaining notes are on the crystal's structure and ground state.", "Without a U, r²SCAN can turn an insulating sulfide or selenide with moments into a metal, as r²SCAN did GaV₄S₈ in our tests, though most such metals had no gap in HSE06 either.", "r²SCAN can give a metal moments that are too large, or that the real one lacks, and can choose the wrong order."], "structure": {"cell": {"a": 10.653}, "sites": [["Co", "4a", 0, 0, 0], ["In", "4c", 0.25, 0.25, 0.25], ["Cr", "16e", 0.6288, 0.6288, 0.6288], ["Se", "16e", 0.3894, 0.3894, 0.3894], ["Se", "16e", 0.8677, 0.8677, 0.8677]], "relaxed_in": "r²SCAN", "starting_structure": "a calculated one, made by putting other elements into a structure from the Materials Project or the Crystallography Open Database and relaxing it with the learned potential PET-OMat"}, "values": {"band_gap_eV": 0.0}, "ground_state": {"method": "r²SCAN", "program": "dft", "energy_above_hull_meV_per_atom": 6, "band_gap_eV": 0.0, "magnetic_order": "ferrimagnetic"}, "notes_on_the_results": {"notes": ["Neither spin has a gap at the Fermi level in HSE06.", "The remaining notes are on the crystal's structure and ground state.", "The ground state's Fermi level lies about 0.6 eV above a gap of about 0.3 eV, with 1 electron between them for every 14 atoms."]}, "run_times": {"this_property": ["HSE06 single point with band energies (14 atoms, 4×4×4 k-mesh, bands at 2 k-points, spin-polarised): 4.3 min on 16 vCPUs (AMD EPYC).", "HSE06 single point with band energies (14 atoms, 4×4×4 k-mesh, bands at 2 k-points, spin-polarised): 3.1 min on 32 vCPUs (AMD EPYC).", "PBEsol+U single point, 6 runs (14 atoms, 2×2×2 k-mesh, spin-polarised): 8 to 16 s each on 4 vCPUs (AMD EPYC), summing to 73 s.", "PBEsol+U search for the lowest filling of the orbitals (14 atoms, 2×2×2 k-mesh, spin-polarised, light settings): 76 s on 4 vCPUs (AMD EPYC).", "Together these used 3.0 vCPU-hours."]}}